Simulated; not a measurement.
{"formula": "PtS2", "space_group": "P-3m1", "property": "the optical frequencies, with the atoms that move in each", "method": {"name": "lattice dynamics at Γ, starting from the crystal as relaxed in LDA", "program": "our DFT code", "run_in": "LDA", "as_run": ["Our DFT code calculated the vibrations at Γ by perturbation theory in LDA, for the relaxed crystal."], "in_general": "The harmonic frequencies at the zone centre of the primitive cell are calculated in the ground state's own method and magnetic order, for a metal or an insulator. They leave out the longitudinal shift, anharmonicity and the rest of the zone, so they can't show that a crystal is stable. Against 15 or more crystals' measurements, r²SCAN's and HSE06's highest frequency was typically 2 or 3% off, more if soft. Our DFT code gives the force constants, or VASP the forces on displaced atoms, from which our own scripts take them. The scripts impose the crystal's symmetry and the acoustic sum rule, and find the modes."}, "notes": ["Our DFT code calculated the vibrations at Γ by perturbation theory in LDA, for the relaxed crystal."], "values": {"lowest_optical_vibration_at_Γ_in_cm⁻¹": 298, "highest_vibration_at_Γ_without_the_longitudinal_shift_in_cm⁻¹": 336}, "structure": {"cell": {"a": 3.563, "c": 4.523}, "sites": [["Pt", "1a", 0, 0, 0], ["S", "2d", "1/3", "2/3", 0.2625]], "relaxed_in": "LDA", "starting_structure": "a measured one from the Crystallography Open Database"}, "notes_on_the_results": {"notes": ["Optical vibrations at Γ in cm⁻¹, each with the element that has the largest share of its kinetic energy: 298 (×2, 100% S), 312 (×2, 75% S), 324 (75% S), 336 (100% S).", "Each element's frequency in cm⁻¹, if one of its atoms moved in every primitive cell, all in step, with the other atoms held, as a root mean square over sites and directions: Pt 157 and S 293. That leaves out the forces between an atom and its own copies, the nearest 3.6 Å away, so an atom that moved alone could be far faster. The root mean square of all the frequencies at Γ, with the three acoustic ones as zero, is 256 cm⁻¹."]}, "run_times": {"this_calculation": ["Our DFT code, LDA DFPT Γ-point phonons with their ground state (3 atoms, 3,888 k-points): 48 s on 16 vCPUs (Intel Xeon)."]}}